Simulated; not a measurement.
{"formula": "Sn6SeS5", "space_group": "C2/m", "property": "relaxed structure and formation energy", "method": {"name": "r²SCAN+rVV10", "program": "our DFT code", "known_error": "On compounds with a large volume per atom in our tests, it missed measured formation enthalpies by 0.06 eV per atom and volumes by 1.7% on average. Its competing phases and elements may have used any of our builds. Put on one zero, their energies agreed within 0.13 meV per atom in nine of ten, but about one magnetic run in fifty ended in another state."}, "notes": ["A learned potential took the relaxation's first steps, and DFT finished it. No distortion of lower symmetry was looked for, except any that an order of spins or orbitals brings, so the crystal may be unstable against one.", "The values with spin–orbit coupling rest on a further run, with no atom moved. All the others leave it out. In our tests on six compounds, our DFT code and VASP differed by 0.01 eV per atom on average in the coupling's effect on the formation energy.", "The hull is built from a list of measured and predicted phases of these elements, in the same method. Most of those were relaxed by a learned potential and then loosely by DFT, which in a few left the potential's cell as it was.", "A label such as Sn1 counts that element's sites, in the structure's order.", "The formation energy is relative to grey Sn, trigonal Se and orthorhombic S₈.", "Our list of phases has no other structure of this formula, so none was compared.", "Its two gaps alone don't show whether spin–orbit coupling has inverted the bands."], "caution": "Some of these results are doubtful; see the notes after them.", "structure": {"cell": {"a": 7.109, "b": 12.351, "c": 7.121, "beta": 109.59}, "sites": [["Sn", "4i", 0.2536, 0, 0.7425], ["Sn", "8j", 0.2457, 0.3301, 0.7487], ["Se", "2a", 0, 0, 0], ["S", "2d", 0, 0.5, 0.5], ["S", "4g", 0, 0.3302, 0], ["S", "4h", 0, 0.1619, 0.5]], "relaxed_in": "r²SCAN+rVV10", "before_relaxation": {"source": "a calculated one from the Alexandria database", "space_group": "C2/m", "cell": {"a": 7.186, "b": 12.478, "c": 7.203, "beta": 109.53}, "sites": [["Sn", "4i", 0.2541, 0, 0.7433], ["Sn", "8j", 0.2458, 0.33, 0.7483], ["Se", "2a", 0, 0, 0], ["S", "2d", 0, 0.5, 0.5], ["S", "4g", 0, 0.3311, 0], ["S", "4h", 0, 0.163, 0.5]]}}, "values": {"formation_energy_eV_per_atom": -0.429, "energy_above_hull_meV_per_atom": 86, "cohesive_energy_eV_per_atom": 3.67, "band_gap_eV": 0.0, "states_at_fermi_level_per_eV_per_atom": 0.002, "unenhanced_sommerfeld_coefficient_mJ_per_K2_per_mol_of_atoms": 0.005, "density_g_per_cm3": 5.37, "volume_Å3_per_atom": 24.54, "magnetic_order": "none", "formation_energy_with_spin_orbit_eV_per_atom": -0.418, "band_gap_with_spin_orbit_eV": 0.15, "dimensions_of_bonding": 3, "is_polar": false, "nearest_neighbours_Å": {"Sn–S": 2.84, "Sn–Se": 2.95}, "neighbours": {"Sn1": "5 S (1 at 2.84, 2 at 2.85 and 2 at 2.94 Å) and 1 Se at 2.97 Å [SnS₅Se octahedron]", "Sn2": "5 S at 2.87 to 2.93 Å and 1 Se at 2.95 Å [SnS₅Se octahedron]", "Se": "6 Sn (4 at 2.95 and 2 at 2.97 Å)", "S1": "6 Sn (2 at 2.84 and 4 at 2.92 Å)", "S2": "6 Sn (2 at 2.87, 2 at 2.89 and 2 at 2.94 Å)", "S3": "6 Sn (2 at 2.85, 2 at 2.90 and 2 at 2.93 Å)"}, "lowest_mixture_of_other_formulas": [{"formula": "SnS", "space_group": "Pnma", "share_of_atoms": 0.833, "formation_energy_eV_per_atom": -0.522, "structure_is_from": "the Materials Project"}, {"formula": "SnSe", "space_group": "Pnma", "share_of_atoms": 0.167, "formation_energy_eV_per_atom": -0.478, "structure_is_from": "the Materials Project"}], "energy_above_that_mixture_meV_per_atom": 86}, "notes_on_the_results": {"notes": ["The states at the Fermi level are averaged over about 0.1 eV. The mesh of k-points doesn't resolve so few, so they and the Sommerfeld coefficient are only rough.", "Through its 1 Se and 5 S, each Sn shares edges with 12 Sn, and corners with 6 Sn (Sn–S/Se–Sn 176 to 180°).", "The relaxed crystal is itself among the listed phases, one from Alexandria.", "No moments survive from a start with parallel spins.", "Any gap is under 0.05 eV, as the valence and conduction bands touch or nearly do. They are at most 0.01 eV apart.", "Its bands, in r²SCAN+rVV10, touch or overlap only slightly, and that functional can close a real gap."]}, "run_times": {"relaxation_and_ground_state": ["The learned potential PET-MAD, first guess at the structure, which DFT may not use (12 atoms): 14 s on 4 vCPUs (Intel Xeon).", "Our DFT code, r²SCAN+rVV10 single point (12 atoms, 36 k-points, spin-polarised): 15 s on 4 vCPUs (AMD EPYC).", "Our DFT code, r²SCAN+rVV10 single point (12 atoms, 135 k-points): 8 s on 16 vCPUs (AMD EPYC).", "Our DFT code, r²SCAN+rVV10 relaxation (12 atoms, 4×4×4 k-mesh, 7 steps): 12 s on 16 vCPUs (AMD EPYC).", "Our DFT code, r²SCAN+rVV10 single point with band energies, 3 runs (12 atoms, 100 k-points): from 11 s (bands at 47 k-points) to 17 s (bands at 151 k-points) on 16 vCPUs (AMD EPYC), summing to 42 s.", "Our DFT code, r²SCAN+rVV10 single point with band energies (12 atoms, 100 k-points, bands at 2 k-points): 15 s on 4 vCPUs (AMD EPYC).", "Our DFT code, r²SCAN+rVV10 single point with density of states (12 atoms, 4×4×4 k-mesh, 8×8×8 k-mesh for the density of states): 16 s on 16 vCPUs (AMD EPYC).", "Our DFT code, r²SCAN+rVV10+SOC single point with density of states (12 atoms, 4×4×4 k-mesh, 8×8×8 k-mesh for the density of states): 36 s on 16 vCPUs (AMD EPYC).", "Our DFT code, r²SCAN+rVV10+SOC single point with band energies, 2 runs (12 atoms, 4×4×4 k-mesh): 20 s (bands at 13 k-points) and 80 s (with a search for the band edges over many further k-points) on 16 vCPUs (AMD EPYC).", "Together these used 60 vCPU-minutes."]}}